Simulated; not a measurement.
{"formula": "TlAgOsCl6", "space_group": "C2", "property": "Bader charges", "method": {"name": "r²SCAN+rVV10, with Bader's analysis of the density", "program": "our DFT code", "known_error": "In our tests on over 100 crystals, our DFT code's and VASP's mean charges of an element differed by 0.01 e in the median, and by about 0.3 e at most, in perchlorates, where our DFT code's match a calculation with all the electrons."}, "notes": ["A Bader charge is not an oxidation state: in a salt it's usually smaller, and in an alloy it also counts how the atoms share the space.", "Our own script averages the atoms' charges, and gives any maximum of the density on a bond between two like atoms of a non-metal or metalloid to those atoms.", "The values leave out spin–orbit coupling.", "The remaining notes are on the crystal's structure and ground state.", "Without a U, the gap in r²SCAN+rVV10 of a compound with moments on an open d shell can be several times too narrow.", "The magnetic orders were compared without spin–orbit coupling, which is strong on Os, and can change which is lowest.", "r²SCAN+rVV10 can choose the wrong magnetic order, or give one to a crystal that really has none."], "caution": "The crystal's structure or ground state is in some doubt; see the notes after the results.", "values": {"mean_charges_e": {"Tl": 0.79, "Ag": 0.62, "Os": 1.52, "Cl": -0.49}, "mean_basin_volumes_Å3": {"Tl": 31.4, "Ag": 21.2, "Os": 13.8, "Cl": 28.5}}, "structure": {"cell": {"a": 7.227, "b": 10.62, "c": 6.337, "beta": 94.36}, "sites": [["Tl", "2a", 0, 0, 0], ["Ag", "2b", 0, 0.7212, 0.5], ["Os", "2b", 0, 0.3442, 0.5], ["Cl", "4c", 0.1434, 0.5037, 0.7042], ["Cl", "4c", 0.1685, 0.1952, 0.7048], ["Cl", "4c", 0.2373, 0.3363, 0.2664]], "relaxed_in": "r²SCAN+rVV10", "starting_structure": "a calculated one from the Alexandria database"}, "ground_state": {"method": "r²SCAN+rVV10", "program": "our DFT code", "energy_above_hull_meV_per_atom": 69, "magnetic_order": "antiferromagnetic"}, "notes_on_the_results": {"notes": ["The basins leave out 2% of the cell, where the density is under 0.001 electrons per bohr³.", "The remaining notes are on the crystal's structure and ground state.", "The crystal's relaxation began in space group P312 with 9 atoms in the primitive cell, and didn't keep that symmetry.", "Against the structure on which the magnetic orders were first compared, the lowest one's relaxation strains the crystal by up to 9.4% and shifts atoms by up to 0.46 Å."]}, "run_times": {"this_property": ["Our DFT code, r²SCAN+rVV10 single point with Bader charges (18 atoms, 256 k-points, spin-polarised): 2.7 min on 16 vCPUs (Intel Xeon)."]}}